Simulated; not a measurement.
{"molecule": "NiOCl", "what": "How chlorooxonickel ionises, takes up an electron and breaks into ions, in the gas", "formula": "ClNiO", "about": "Each species is calculated as one molecule in vacuum, in its lowest form found. Molecules are chosen to fill series, and some have never been made.", "series": ["The ions of MOCl, in the gas", "The ions of Ni(O)X, in the gas", "Ions by the loss of O from MOCl, in the gas", "Ions by the loss of O from Ni(O)X, in the gas", "Ions by the loss of Cl from MOCl, in the gas", "Ions by the loss of X from Ni(O)X, in the gas"], "method": {"program": "PySCF 2.15.1, with density fitting. Our own code converges most of its orbitals, by direct minimisation, moves the atoms, and does some of its sums in a faster order.", "structures": "Relaxed in ωB97X-D3(BJ) and def2-TZVP (def2-SVP on C and H past 12 atoms), with core potentials beyond Kr, and with diffuse s and p functions for an anion. Differences of its forces gave the harmonic vibrations. Hirshfeld's charges and spins rest on spherical, spin-restricted Hartree–Fock atoms in their ground configurations, with fractional fillings.", "search": "A neutral's shapes, conformers and spins were searched with the learned potential OrbMol-v2, and then with DFT. Each ion was relaxed in its likely spins, first in def2-SVP, from the neutral's structure, from forms that the potential proposed and, with up to 8 atoms, from stretched and bent ones. It's the lowest form that any start reached, even if its bonds changed. Other isomers weren't searched for, and may lie lower.", "energies": "Differences of single points on those structures, with all electrons and scalar relativity (X2C), in x2c-TZVPPall with diffuse s, p and d functions (on H, x2c-TZVPall with a diffuse s). Each electronic state is the lowest found in ωB97X-D3(BJ), and the other methods start from it. Open shells are unrestricted, and so is a singlet where that was found to lower it. The main method is ωB97M-V, whose VV10 term is added after convergence, and B2GP-PLYP is a double hybrid. Each species has the spin that is lowest in ωB97M-V, unless all three other functionals put another lower. PBE0, and r²SCAN more so, tend to spread a hole or an extra electron too widely, which makes such ions too stable. An anion counts only if it holds its electron, in ωB97M-V and at its own structure, since the energy of one that doesn't depends on the basis.", "CCSD(T)": "On BHandHLYP's determinant of the same state, in x2c-QZVPPall with diffuse s to f functions (on H, x2c-TZVPPall with diffuse s and p). The empty orbitals are cut to the natural ones with fillings over about 10⁻⁴, and MP2 adds the rest. The valence is correlated, with the outer core of groups 1 to 12 and the filled d shell of groups 13 and 14. It isn't extrapolated to a complete basis.", "shared_terms": "Every method's value includes the same spin–orbit shift, from two-component X2C with Boettger's screening, in a split-valence basis, with 30% exact and 70% non-collinear Slater exchange, whose spin part is scaled where a transition metal's spin would otherwise change. In tests that scaling itself lowered a state by up to 0.14 eV (2% of an ionisation energy), and which states had it isn't recorded. The shift can also miss much of a degenerate level's lowering, which matters most in small radicals of heavy metals. Adiabatic values and thresholds are for 0 K, with the same unscaled zero-point energies. Vertical ones have none. An affinity is positive where the anion lies below the neutral.", "neutrals_whose_search_was_refined_in_PBE0-D3(BJ)_in_dft": ["NiCl"]}, "checks_against_measurements": ["On 24 measured vertical ionisation energies of transition metals' compounds (d⁰ and d¹⁰ halides and oxides, metallocenes and two carbonyls), ωB97M-V is off by a mean of 0.22 eV (2.3%), which passes the limit of 5% that was set beforehand, as do its trends. It had no case like this one, so this counts as unchecked.", "On 23 measured adiabatic ionisation energies of transition metals' compounds (small oxides, carbonyls, Cp compounds and three monofluorides), ωB97M-V is off by a mean of 0.22 eV (2.9%), which passes the limit of 5% that was set beforehand, as do its trends. It had no case like this one, so this counts as unchecked.", "On 36 measured adiabatic electron affinities of transition metals' compounds (mostly oxides and carbonyls, with only two halides), ωB97M-V is off by a mean of 0.20 eV (9.8%), which passes the limit of 12% that was set beforehand, as do its trends. It had no case like this one, so this counts as unchecked.", "On 14 measured vertical detachment energies (two thirds of them of metal halides' closed-shell anions), ωB97M-V is off by a mean of 0.13 eV (2.7%), but that is too few to judge. It gave no value for 1 more. Its mean signed error is -2.0%, and its largest is 0.22 eV. Its differences between related molecules are 17% off, and 5 of the 5 that are clearly not zero have the right sign. The other methods' mean errors are PBE0-D3(BJ) 11.1% on 14, r²SCAN-D4 15.0% on 14, B2GP-PLYP-D3(BJ) 5.4% on 14, CCSD(T) 1.2% on 14.", "On 16 measured thresholds of dissociative ionisation (of halomethanes, three hydrides and three carbonyls), ωB97M-V is off by a mean of 0.25 eV (2.1%), which passes the limit of 3% that was set beforehand, as do its trends. It had no case like this one, so this counts as unchecked.", "Vertical affinities and the other thresholds have no check of their own."], "check_of_the_search": "120 of these molecules, of up to 25 atoms, were drawn at random and calculated again from other starts, with twice the search. Of 63 main-group ones, 59 kept their ionisation energies and adiabatic affinity within 0.05 eV (about 0.5% of an ionisation energy), and in 1 a value changed by over 0.2 eV or only one search found the ion. Of 57 with a transition metal, 54 kept their ionisation energies and adiabatic affinity within 0.05 eV (about 0.5% of an ionisation energy), and in none a value changed by over 0.2 eV or only one search found the ion.", "check_in_a_second_code": "Psi4 1.11 repeated ωB97M-V's single points for 56 small molecules drawn at random, from its own first guess and with no search for the electronic state. Of 99 adiabatic ionisation energies and affinities, 88 agree within 0.02 eV (about 0.2% of an ionisation energy, or 1% of an affinity), and 9 differ by over 0.1 eV. In 8 of those Psi4's total energies are the higher, as they would be if it stopped in a higher state. The median difference is 0.3 meV. ", "doubts": ["Some of these results are doubtful; see the notes after them."], "ionisation": {"vertical_ionisation_energy": {"eV": {"ωB97M-V": 11.25, "PBE0-D3(BJ)": 11.16, "r²SCAN-D4": 11.03, "B2GP-PLYP-D3(BJ)": 10.6, "CCSD(T)": 11.28}, "agreement": "They agree on its sign, and span 0.68 eV (6% of ωB97M-V's).", "of_which_eV": {"spin–orbit": -0.05}}, "adiabatic_ionisation_energy": {"the_ion_is": "rearranged", "eV": {"ωB97M-V": 10.41, "PBE0-D3(BJ)": 10.6, "r²SCAN-D4": 11.24, "B2GP-PLYP-D3(BJ)": 9.98, "CCSD(T)": 11.0}, "agreement": "They agree on its sign, and span 1.26 eV (12% of ωB97M-V's).", "of_which_eV": {"zero-point": 0.01}}, "the_ion's_relaxation_from_the_neutral's_structure_in_ωB97M-V_eV": -0.91, "the_orbital_that_is_emptied_in_ωB97M-V": {"percent_on": {"Cl 3p": 84, "Ni 3d": 13}, "rms_radius_Å": 1.4, "without_that_electron_it_is_a": "triplet"}, "notes": ["NiOCl⁺ has 1 new O–Cl contact at a bonding distance (1.56 Å).", "A spectrum is unlikely to show the adiabatic value, since that form is so unlike the neutral, and a barrier may lie between them.", "In the search's def2-SVP, the lowest form with the neutral's bonds is a quintet 0.5 eV higher, which may not be a minimum."]}, "attachment": {"vertical_electron_affinity": {"eV": {"ωB97M-V": 3.34, "PBE0-D3(BJ)": 3.2, "r²SCAN-D4": 3.21, "B2GP-PLYP-D3(BJ)": 3.69, "CCSD(T)": 3.35}, "agreement": "They agree on its sign, and span 0.49 eV (15% of ωB97M-V's).", "of_which_eV": {"spin–orbit": 0.0}}, "adiabatic_electron_affinity": {"eV": {"ωB97M-V": 3.33, "PBE0-D3(BJ)": 3.18, "r²SCAN-D4": 3.18, "B2GP-PLYP-D3(BJ)": 3.67, "CCSD(T)": 3.33}, "agreement": "They agree on its sign, and span 0.49 eV (15% of ωB97M-V's).", "of_which_eV": {"zero-point": -0.03, "spin–orbit": 0.0}}, "anion's_vertical_detachment_energy": {"eV": {"ωB97M-V": 3.4, "PBE0-D3(BJ)": 3.27, "r²SCAN-D4": 3.29, "B2GP-PLYP-D3(BJ)": 3.73, "CCSD(T)": 3.61}, "agreement": "They agree on its sign, and span 0.46 eV (14% of ωB97M-V's).", "of_which_eV": {"spin–orbit": 0.0}}, "the_ion's_relaxation_from_the_neutral's_structure_in_ωB97M-V_eV": -0.02, "the_extra_electron's_orbital_in_the_relaxed_anion_in_ωB97M-V": {"percent_on": {"Ni 3d": 68, "Ni 4s": 22, "O 2p": 9}, "rms_radius_Å": 1.1, "without_that_electron_it_is_a": "quartet"}}, "breaking": {"a_threshold_is": "The least energy that an electron has to bring, for two parts at rest in their lowest forms. An ion can appear later than that, since no barrier or rate of breaking is calculated, and attachment happens only at the molecule's resonances, which aren't calculated either. A negative threshold means that the step gives out energy. To break a bond into neutrals or an ion pair, an electron usually has to excite the molecule first, which can take several eV more than the energy given. Only the breaks that are listed were calculated, and another, such as one within a ligand or the loss of H2 or HX, may need less.", "breaks": [{"parts": [{"species": "NiCl", "name": "nickel monochloride", "spins": {"NiCl": "doublet", "NiCl⁺": "triplet", "NiCl⁻": "triplet"}, "in_ωB97M-V_eV": {"adiabatic ionisation energy": 9.22, "adiabatic electron affinity": 1.34}}, {"species": "O", "name": "oxygen atom", "spins": {"O": "triplet", "O⁺": "quartet", "O⁻": "doublet"}, "in_ωB97M-V_eV": {"adiabatic ionisation energy": 13.79, "adiabatic electron affinity": 1.47}}], "thresholds": [{"bond dissociation energy at 0 K": "NiOCl → NiCl + O", "eV": {"ωB97M-V": 3.23, "PBE0-D3(BJ)": 3.51, "r²SCAN-D4": 4.27, "B2GP-PLYP-D3(BJ)": 3.62, "CCSD(T)": 3.83}, "agreement": "They agree on its sign, and span 1.04 eV (32% of ωB97M-V's).", "of_which_eV": {"zero-point": -0.04, "spin–orbit": -0.04}}, {"dissociative ionisation": "e⁻ + NiOCl → NiCl⁺ + O + 2 e⁻", "eV": {"ωB97M-V": 12.45, "PBE0-D3(BJ)": 12.56, "r²SCAN-D4": 13.08, "B2GP-PLYP-D3(BJ)": 12.32, "CCSD(T)": 13.0}, "agreement": "They agree on its sign, and span 0.76 eV (6% of ωB97M-V's).", "of_which_eV": {"zero-point": -0.04, "spin–orbit": -0.01}, "dissociation_energy_of_NiOCl⁺_into_these_in_ωB97M-V_eV": 2.06}, {"dissociative ionisation": "e⁻ + NiOCl → NiCl + O⁺ + 2 e⁻", "eV": {"ωB97M-V": 17.02, "PBE0-D3(BJ)": 17.34, "r²SCAN-D4": 17.95, "B2GP-PLYP-D3(BJ)": 17.26, "CCSD(T)": 17.33}, "agreement": "They agree on its sign, and span 0.93 eV (5% of ωB97M-V's).", "of_which_eV": {"zero-point": -0.04, "spin–orbit": -0.04}, "dissociation_energy_of_NiOCl⁺_into_these_in_ωB97M-V_eV": 6.66}, {"dissociative attachment": "e⁻ + NiOCl → NiCl⁻ + O", "eV": {"ωB97M-V": 1.89, "PBE0-D3(BJ)": 2.07, "r²SCAN-D4": 2.63, "B2GP-PLYP-D3(BJ)": 1.94, "CCSD(T)": 2.43}, "agreement": "They agree on its sign, and span 0.74 eV (39% of ωB97M-V's).", "of_which_eV": {"zero-point": -0.05, "spin–orbit": -0.02}, "dissociation_energy_of_NiOCl⁻_into_these_in_ωB97M-V_eV": 5.22}, {"dissociative attachment": "e⁻ + NiOCl → NiCl + O⁻", "eV": {"ωB97M-V": 1.76, "PBE0-D3(BJ)": 2.14, "r²SCAN-D4": 2.78, "B2GP-PLYP-D3(BJ)": 2.24, "CCSD(T)": 2.43}, "agreement": "They agree on its sign, and span 1.02 eV (58% of ωB97M-V's).", "of_which_eV": {"zero-point": -0.04, "spin–orbit": -0.04}, "dissociation_energy_of_NiOCl⁻_into_these_in_ωB97M-V_eV": 5.09}, {"ion pair": "e⁻ + NiOCl → NiCl⁺ + O⁻ + e⁻", "eV": {"ωB97M-V": 10.98, "PBE0-D3(BJ)": 11.19, "r²SCAN-D4": 11.59, "B2GP-PLYP-D3(BJ)": 10.94, "CCSD(T)": 11.61}, "agreement": "They agree on its sign, and span 0.67 eV (6% of ωB97M-V's).", "of_which_eV": {"zero-point": -0.04, "spin–orbit": -0.01}}]}, {"parts": [{"species": "NiO", "name": "nickel monoxide", "spins": {"NiO": "triplet", "NiO⁺": "quartet", "NiO⁻": "quartet"}, "in_ωB97M-V_eV": {"adiabatic ionisation energy": 9.08, "adiabatic electron affinity": 1.38}}, {"species": "Cl", "name": "chlorine atom", "spins": {"Cl": "doublet", "Cl⁺": "triplet", "Cl⁻": "singlet"}, "in_ωB97M-V_eV": {"adiabatic ionisation energy": 12.99, "adiabatic electron affinity": 3.59}}], "thresholds": [{"bond dissociation energy at 0 K": "NiOCl → NiO + Cl", "eV": {"ωB97M-V": 3.59, "PBE0-D3(BJ)": 3.68, "r²SCAN-D4": 3.77, "B2GP-PLYP-D3(BJ)": 3.77, "CCSD(T)": 3.54}, "agreement": "They agree on its sign, and span 0.23 eV (6% of ωB97M-V's).", "of_which_eV": {"zero-point": -0.01, "spin–orbit": -0.04}}, {"dissociative ionisation": "e⁻ + NiOCl → NiO⁺ + Cl + 2 e⁻", "eV": {"ωB97M-V": 12.67, "PBE0-D3(BJ)": 12.76, "r²SCAN-D4": 13.05, "B2GP-PLYP-D3(BJ)": 12.14, "CCSD(T)": 12.74}, "agreement": "They agree on its sign, and span 0.91 eV (7% of ωB97M-V's).", "of_which_eV": {"zero-point": -0.02, "spin–orbit": -0.04}, "dissociation_energy_of_NiOCl⁺_into_these_in_ωB97M-V_eV": 2.3}, {"dissociative ionisation": "e⁻ + NiOCl → NiO + Cl⁺ + 2 e⁻", "eV": {"ωB97M-V": 16.58, "PBE0-D3(BJ)": 16.65, "r²SCAN-D4": 16.8, "B2GP-PLYP-D3(BJ)": 16.66, "CCSD(T)": 16.45}, "agreement": "They agree on its sign, and span 0.35 eV (2% of ωB97M-V's).", "of_which_eV": {"zero-point": -0.01, "spin–orbit": -0.01}, "dissociation_energy_of_NiOCl⁺_into_these_in_ωB97M-V_eV": 6.18}, {"dissociative attachment": "e⁻ + NiOCl → NiO⁻ + Cl", "eV": {"ωB97M-V": 2.21, "PBE0-D3(BJ)": 2.22, "r²SCAN-D4": 2.29, "B2GP-PLYP-D3(BJ)": 1.8, "CCSD(T)": 2.12}, "agreement": "They agree on its sign, and span 0.49 eV (22% of ωB97M-V's).", "of_which_eV": {"zero-point": -0.01, "spin–orbit": -0.04}, "dissociation_energy_of_NiOCl⁻_into_these_in_ωB97M-V_eV": 5.54}, {"dissociative attachment": "e⁻ + NiOCl → NiO + Cl⁻", "eV": {"ωB97M-V": 0.0, "PBE0-D3(BJ)": 0.16, "r²SCAN-D4": 0.2, "B2GP-PLYP-D3(BJ)": 0.26, "CCSD(T)": 0.02}, "agreement": "They leave its sign open, as one is within 0.05 eV of zero, and span 0.26 eV.", "of_which_eV": {"zero-point": -0.01, "spin–orbit": 0.0}, "dissociation_energy_of_NiOCl⁻_into_these_in_ωB97M-V_eV": 3.33}, {"ion pair": "e⁻ + NiOCl → NiO⁺ + Cl⁻ + e⁻", "eV": {"ωB97M-V": 9.08, "PBE0-D3(BJ)": 9.24, "r²SCAN-D4": 9.48, "B2GP-PLYP-D3(BJ)": 8.63, "CCSD(T)": 9.21}, "agreement": "They agree on its sign, and span 0.85 eV (9% of ωB97M-V's).", "of_which_eV": {"zero-point": -0.02, "spin–orbit": 0.0}}]}], "notes": ["In ωB97M-V the lowest dissociative ionisation here is e⁻ + NiOCl → NiCl⁺ + O + 2 e⁻, at 12.45 eV. Another is lower in r²SCAN-D4, B2GP-PLYP-D3(BJ) and CCSD(T).", "In ωB97M-V the lowest dissociative attachment here is e⁻ + NiOCl → NiO + Cl⁻, at 0.00 eV. It's the lowest in the other methods too."]}, "structures": [{"species": "NiOCl", "spin": "quartet", "⟨S²⟩_in_ωB97M-V": 3.77, "spins_relaxed": ["doublet", "quartet"], "electronic_energies_of_other_low_spins_over_this_one_eV": {"doublet": {"ωB97M-V": 0.27, "PBE0-D3(BJ)": 0.32, "r²SCAN-D4": 0.5, "B2GP-PLYP-D3(BJ)": 0.14, "note": "This is a mixture of spins (⟨S²⟩ is 1.76 in ωB97M-V), so the pure doublet's gap may differ much."}}, "starts_relaxed": {"by the learned potential": 18, "by DFT": 10}, "in_ωB97X-D3(BJ)": {"parts": [{"part": "Ni", "count": 1, "Hirshfeld_charge_e": 0.49, "Hirshfeld_spin": 1.75}, {"part": "O", "count": 1, "distances_Å": {"Ni–O": 1.634}, "Hirshfeld_charge_e": -0.21, "Hirshfeld_spin": 1.15}, {"part": "Cl", "count": 1, "distances_Å": {"Ni–Cl": 2.097}, "Hirshfeld_charge_e": -0.27, "Hirshfeld_spin": 0.11}], "angles_degrees": {"Cl–Ni–O": [180]}, "zero_point_energy_eV": 0.066, "harmonic_wavenumbers_cm⁻¹": "114 122 355 472", "atoms_Å": "Ni 0.000 0.000 0.000; O -1.294 0.482 0.873; Cl 1.667 -0.613 -1.115"}}, {"species": "NiOCl⁺", "spin": "singlet", "⟨S²⟩_in_ωB97M-V": 1.01, "spins_relaxed": ["singlet", "triplet", "quintet", "septet"], "starts_relaxed": {"by the learned potential": 72, "by DFT": 22}, "in_ωB97X-D3(BJ)": {"parts": [{"part": "Ni", "count": 1, "Hirshfeld_charge_e": 0.7, "Hirshfeld_spin": 0.91}, {"part": "O", "count": 1, "distances_Å": {"Ni–O": 1.929}, "Hirshfeld_charge_e": -0.07, "Hirshfeld_spin": -0.51}, {"part": "Cl", "count": 1, "distances_Å": {"Ni–Cl": 3.11}, "Hirshfeld_charge_e": 0.37, "Hirshfeld_spin": -0.4}], "angles_degrees": {"Cl–Ni–O": [24]}, "zero_point_energy_eV": 0.08, "harmonic_wavenumbers_cm⁻¹": "130 240 921", "atoms_Å": "Ni 0.000 0.000 0.000; O -1.302 -1.245 -0.689; Cl -1.057 -2.283 -1.829"}}, {"species": "NiOCl⁻", "spin": "triplet", "⟨S²⟩_in_ωB97M-V": 2.02, "spins_relaxed": ["singlet", "triplet", "quintet"], "electronic_energies_of_other_low_spins_over_this_one_eV": {"singlet": {"ωB97M-V": 0.51, "PBE0-D3(BJ)": 0.46, "r²SCAN-D4": 0.43, "B2GP-PLYP-D3(BJ)": 0.46, "note": "This is a mixture of spins (⟨S²⟩ is 1.01 in ωB97M-V), so the pure singlet's gap may differ much. It's probably about twice as large."}}, "starts_relaxed": {"by the learned potential": 40, "by DFT": 14}, "in_ωB97X-D3(BJ)": {"parts": [{"part": "Ni", "count": 1, "Hirshfeld_charge_e": -0.01, "Hirshfeld_spin": 1.29}, {"part": "O", "count": 1, "distances_Å": {"Ni–O": 1.644}, "Hirshfeld_charge_e": -0.55, "Hirshfeld_spin": 0.65}, {"part": "Cl", "count": 1, "distances_Å": {"Ni–Cl": 2.171}, "Hirshfeld_charge_e": -0.44, "Hirshfeld_spin": 0.06}], "angles_degrees": {"Cl–Ni–O": [180]}, "zero_point_energy_eV": 0.093, "harmonic_wavenumbers_cm⁻¹": "136 137 336 892", "atoms_Å": "Ni 0.000 0.000 0.000; O 0.350 1.369 -0.841; Cl -0.464 -1.806 1.113"}}], "notes_on_the_results": {"doubts": ["ωB97M-V is 0.67 eV from CCSD(T) for e⁻ + NiOCl → NiCl + O⁻ (and over 0.35 eV for the adiabatic ionisation energy and 4 more thresholds), so the main value is unsure.", "CCSD(T) is unsure, since its triples move it by 0.75 eV for e⁻ + NiOCl → NiCl⁺ + O + 2 e⁻ (and over 0.6 eV for 2 more thresholds).", "In ωB97M-V, NiOCl⁺ is a mixture of spins (⟨S²⟩ is 1.01, against 0.00 for a pure singlet), and no energy is corrected for that.", "The run of NiOCl⁺ with spin–orbit coupling didn't converge in its own spin, so its values lack that shift.", "In the reference determinant of B2GP-PLYP-D3(BJ), NiCl is a mixture of spins (⟨S²⟩ is 1.59, against 0.75 for a pure doublet), which makes B2GP-PLYP-D3(BJ) less sure.", "In ωB97M-V and B2GP-PLYP-D3(BJ), NiCl slid away from the electronic state that it started in.", "The methods disagree on the spin of NiCl⁻: the singlet is lower in B2GP-PLYP-D3(BJ), by up to 0.49 eV. The relaxed NiCl⁻ is taken as the triplet in every method.", "In the reference determinant of B2GP-PLYP-D3(BJ), NiO is a mixture of spins (⟨S²⟩ is 2.47, against 2.00 for a pure triplet), which makes B2GP-PLYP-D3(BJ) less sure.", "The doublet of NiO⁻ lies too close to its quartet to be sure of its spin.", "In ωB97M-V, NiOCl⁺ at the neutral's structure is a mixture of spins (⟨S²⟩ is 2.91, against 2.00 for a pure triplet), and no energy is corrected for that.", "In r²SCAN-D4 the adiabatic ionisation energy is above the vertical one, by up to 0.15 eV in electronic energy, which a method's own lowest structures and states couldn't give. These are single points on ωB97X-D3(BJ)'s, so at least one of the two values is poor there."]}, "run_times": ["search over shapes, conformers and spins, with the learned potential OrbMol-v2, 2 runs (2 to 3 atoms): 13 to 14 s each on 4 vCPUs (AMD EPYC, Intel Xeon).", "ωB97X-D3(BJ) relaxations of a neutral species, with its vibrations, and its single points in four functionals and with spin–orbit coupling, and its ions at that structure, its Hartree–Fock orbitals and its dipole in small fields, in PySCF, 5 runs (1 to 3 atoms): 20 to 506 s each on 4 vCPUs (AMD EPYC).", "CCSD(T) in a quadruple-zeta basis, in PySCF, 12 runs (2 to 3 atoms): 81 to 434 s each on 8 vCPUs (AMD EPYC, Intel Xeon).", "search over the ions' shapes, conformers and spins, with the learned potential OrbMol-v2 (3 atoms): 33 s on 4 vCPUs (AMD EPYC).", "ωB97X-D3(BJ) relaxations of a cation, with its vibrations, and its single points in four functionals and with spin–orbit coupling, in PySCF, 5 runs (1 to 3 atoms): 7 to 714 s each on 4 vCPUs (AMD EPYC, Intel Xeon).", "ωB97X-D3(BJ) relaxations of an anion, with its vibrations, and its single points in four functionals and with spin–orbit coupling, in PySCF, 5 runs (1 to 3 atoms): 10 to 592 s each on 4 vCPUs (AMD EPYC).", "CCSD(T) in a quadruple-zeta basis, in PySCF, 6 runs (1 atoms): 5 to 10 s each on 4 vCPUs (AMD EPYC)."]}